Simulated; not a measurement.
{"formula": "Pd8SnTe2", "space_group": "C2/m", "property": "Mössbauer parameters", "of": {"nucleus": "119Sn"}, "method": {"name": "r²SCAN", "program": "dft", "known_error": "In our tests its isomer shifts missed 27 measured ones by 0.12 mm/s on average, and its splittings were typically a quarter off, and too large for tin(II)."}, "notes": ["The parameters are for atoms at rest. Velocities are for the γ ray of 23.87 keV. The splitting has the sign of eQVzz, for the excited level's tabulated quadrupole moment Q of −132 mb (Stone, IAEA, INDC(NDS)-0833, 2021).", "The isomer shift is against CaSnO₃ or SnO₂, from the density at the nucleus by a straight line that is fitted to the measured shifts of 27 sites. How well it ranks similar crystals hasn't been tested.", "Spin–orbit coupling is left out, which can move the gradients at and beside Sn and Te. In our tests it moved some heavy elements' by next to nothing, and Bi's in Bi₂Se₃ by over half."], "values": {"sites": {"Sn": {"isomer_shift_mm_per_s": 1.56, "quadrupole_splitting_mm_per_s": 0.52, "Vzz_1e21_V_per_m2": -6.02, "asymmetry": 0.45, "Vzz_axis": "at 12° to its shortest bond (to Pd)"}}}, "structure": {"cell": {"a": 15.283, "b": 4.114, "c": 6.348, "beta": 108.93}, "sites": [["Pd", "4i", 0.0852, 0, 0.4505], ["Pd", "4i", 0.1774, 0, 0.9321], ["Pd", "4i", 0.3604, 0, 0.7998], ["Pd", "4i", 0.4633, 0, 0.2556], ["Sn", "2a", 0, 0, 0], ["Te", "4i", 0.3069, 0, 0.3401]], "relaxed_in": "r²SCAN", "starting_structure": "a calculated one from the Alexandria database"}, "ground_state": {"method": "r²SCAN", "program": "dft", "energy_above_hull_meV_per_atom": 15, "magnetic_order": "none"}, "notes_on_the_results": {"notes": ["By Löwdin's projections, Sn's valence shell holds 1.38 s and 2.58 p electrons, of which the p orbital along the axis of Vzz holds 0.88 electrons, and the two across it 0.85 each on average. These counts move charge from anions to cations, so they compare only between sites with like neighbours, and to about 0.03 electron. In our tests an imbalance of under 0.2 electron followed the gradient poorly. In a few test crystals an s electron was worth about +3.6 mm/s of shift, and a p electron −0.4."]}, "run_times": {"this_property": ["r²SCAN single point with electric field gradients, 2 runs (11 atoms): 18 s (512 k-points) and 29 s (1,080 k-points) on 16 vCPUs (AMD EPYC).", "r²SCAN single point (11 atoms, 512 k-points): 26 s on 16 vCPUs (AMD EPYC).", "Together these used 19 vCPU-minutes."]}}